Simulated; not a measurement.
{"formula": "LiYbS2", "space_group": "R-3m", "property": "magnetic moments under pressure", "method": {"name": "r²SCAN, from cells of slightly less and more volume with the shape and atoms relaxed, at 0 K", "program": "dft", "known_error": "In our tests of r²SCAN on three strongly magnetic metals, the net moment's fall with pressure was within 12% of the measured one in two of them, but three times too small in YFe₂, and in 29 crystals whose d ln m/d ln V was 1 or more, another meta-GGA found no magnetic order in half, and typically differed by a factor of two in the rest."}, "notes": ["The values leave out spin–orbit coupling.", "The remaining notes are on the crystal's structure and ground state.", "r²SCAN binds trivalent Yb too weakly, by about 0.6 eV for each Yb atom beyond its usual error, and divalent YbCl₂ by 0.4, in our tests against measurement. It also puts Yb's filled 4f levels too high, which narrows the gap of a compound of divalent Yb or closes it.", "r²SCAN can give a metal moments that are too large, or that the real one lacks, and can choose the wrong order."], "caution": "The crystal's structure or ground state is in some doubt; see the notes after the results.", "values": {"log_moment_slope_with_log_volume": -0.02, "hydrostatic_bulk_modulus_GPa": 49.7}, "structure": {"cell": {"a": 3.878, "c": 18.126}, "sites": [["Li", "3a", 0, 0, 0], ["Yb", "3b", 0, 0, 0.5], ["S", "6c", 0, 0, 0.2491]], "relaxed_in": "r²SCAN", "starting_structure": "a calculated one from the Materials Project"}, "ground_state": {"method": "r²SCAN", "program": "dft", "energy_above_hull_meV_per_atom": 36, "magnetic_order": "antiferromagnetic"}, "notes_on_the_results": {"notes": ["With 2% less and more volume (steps of 0.02 in ln V), and the shape and atoms relaxed, in the same magnetic order, the pressure changes by +1.04 and −0.95 GPa, which is a bulk modulus of 49.7 GPa. Each 1% of volume changes a by 0.26% and c by 0.49%.", "The integral of the spin density's size, which is 0.22 μB per atom, changes by +0.03% when squeezed and by −0.04% when stretched, so d ln m/d ln V is −0.02.", "The remaining notes are on the crystal's structure and ground state.", "With an open 4f shell on Yb, the crystal may really have a gap: in our tests r²SCAN left none in NaYbS₂, to which HSE06 gave 2.2 eV."]}, "run_times": {"this_property": ["r²SCAN relaxation in a fixed cell, 7 runs (8 atoms, 640 k-points, spin-polarised): from 49 s (1 step) to 2.3 min (3 steps) on 16 vCPUs (AMD EPYC), summing to 11 min."]}}